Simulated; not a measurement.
{"material": "amorphous SiO₂/largely crystalline HfO₂ with an oxide layer of 75% Mo and 25% Pa", "family": "dipole layers between amorphous silica and largely crystalline hafnia", "design": {"dopant": "Pa", "codopant": "Mo", "share": 75}, "added_cations_1e14_per_cm2": {"Mo": 5.44, "Pa": 1.81}, "method": "Learned potentials made this structure. NEP89 quenched the two films, and PET-MAD relaxed them, and then, with every mass set to 25 u, melted the middle of the stack at 5000 K, held it at 3200 K for 4.5 ps, cooled it to 1400 K in 9 ps and then to 100 K, and relaxed it. r²SCAN at 500 eV (PAW, Γ point, dipole correction) then relaxed it for up to 12 steps, towards 0.12 eV/Å. Atoms tagged 0 stayed where the potentials put them, and those tagged 2 moved as one body. The undoped stacks' and crystalline oxides' values were calculated beforehand in the DFT code, with the same PAW files. A threshold shift is the vacuum step of a blank, which is the same stack with a layer of HfO₂, less this stack's.", "check_against_measurements": "This method missed its check: for six elements, differences between mean shifts were 0.32 V off, where 0.25 was allowed and predicting no change gives 0.44. That supports a large change's direction, and not its size. The other quantities are unchecked. No measured shift was compared for Mo. No measured shift was compared for Pa.", "limits": "There is no silicon channel, gate metal or fixed charge, and the layer was put at the interface by hand. The potentials have no explicit long-range electrostatics. PET-MAD's energies favour large dipoles more than r²SCAN's do, so it probably exaggerates differences between layers. The slab's free faces can set its gap. The melt's height is fixed by an assumed volume for each oxide, which the added thickness mostly repeats.", "note": "This is one small glass. Its step scatters from glass to glass by 0.6 to 1.2 V, depending on the layer, so only the mean of many is a prediction. A state's shares are as the DFT code divides it among the atoms, and another division would give other shares.", "zero_of_the_shifts": "The blank only adds HfO₂ to HfO₂, which should shift nothing, yet its vacuum step lies 0.26 ± 0.05 V from that of the stack with no layer, for an unknown cause. So the zero of these shifts is unsure by about that much, and those from the blank were mostly more negative than the measured ones. This layer's mean shift is negative from the blank and positive from the stack with no layer, so the calculation doesn't show which way it moves a threshold.", "threshold_shift_of_all_cells_V": {"mean": -0.238, "standard_error": 0.08, "cells": 124, "mean_from_the_stack_with_no_layer": 0.026}, "r2SCAN": {"vacuum_step_hafnia_less_silica_eV": 0.395, "slab_gap_eV": 1.204, "highest_filled_state_shares": {"O": 0.96, "Si": 0.0, "Hf": 0.04, "Mo": 0.0, "Pa": 0.0}, "lowest_empty_state_shares": {"O": 0.35, "Si": 0.0, "Hf": 0.04, "Mo": 0.59, "Pa": 0.02}, "threshold_shift_V": -1.919, "largest_force_left_eV_per_angstrom": 0.099, "dopants": {"Mo": {"effective_coordination_number": 4.08, "oxygen_bond_angstrom": 1.79, "share_of_its_oxygens_on_Si": 0.19, "share_of_its_oxygens_on_Hf": 0.58}, "Pa": {"effective_coordination_number": 4.37, "oxygen_bond_angstrom": 2.126, "share_of_its_oxygens_on_Si": 0.56, "share_of_its_oxygens_on_Hf": 0.22}}, "Si_O_Si_bridges": 43, "oxygens_on_one_Si": 10, "O_O_bonds": 0}, "structure_from_the_learned_potentials": {"cell_angstrom": [10.5, 10.5, 31.0], "elements": "O Si Si O O O Si O O O O Si O Si Si O Si Si O O O Si Si O O O O O O O O O Si O O O Si Si O O O Si O O O O Si O Si O Si O O O O Si O O Si Si O O Si Si O O Si O Si O O O Hf O O Hf O O Hf O O O Hf Hf Hf O O Hf O O Hf O O Hf O O O Hf O O O O O O Hf Hf O O O O O O O O O O O Hf Hf O O O O O O Hf Hf O O Hf O O Hf Hf Hf O O O O Hf O Hf Hf Hf O Mo O Mo O Mo O O O O O O Mo Pa Pa O O O O O O Mo O O O O Mo O O O O", "tags": "1101111001111010111110111011011110010100000000110000011001111100100100001221221122211221221112221111111221112112122212211121221222112222211112211111111111111111111111111111111", "positions_angstrom": [[1.361, 2.481, 9.912], [1.485, 7.76, 9.448], [0.545, 3.571, 9.064], [0.378, 2.385, 12.534], [10.454, 4.57, 10.253], [6.152, 0.76, 14.973], [4.865, 2.221, 11.862], [4.433, 6.752, 5.478], [5.133, 9.379, 5.974], [9.228, 9.089, 10.866], [4.807, 5.422, 9.712], [9.901, 6.063, 10.574], [1.419, 2.2, 15.586], [8.955, 9.348, 7.114], [4.653, 8.628, 11.885], [5.259, 4.156, 5.534], [9.659, 8.426, 12.307], [4.616, 0.862, 14.509], [0.096, 7.013, 9.466], [5.089, 1.531, 10.415], [8.636, 3.484, 12.199], [8.358, 6.497, 8.368], [1.866, 9.523, 12.016], [3.889, 3.53, 11.705], [6.224, 2.839, 12.469], [4.256, 7.725, 7.915], [8.421, 6.291, 9.99], [0.54, 9.132, 12.869], [6.817, 6.023, 8.291], [4.443, 1.038, 12.905], [9.048, 6.727, 15.209], [4.328, 7.082, 11.471], [5.742, 0.204, 9.741], [9.848, 2.943, 8.09], [9.446, 10.3, 8.328], [3.296, 9.151, 12.639], [4.066, 5.213, 5.912], [0.733, 1.63, 11.154], [5.896, 3.523, 7.944], [5.955, 1.586, 6.018], [10.474, 4.151, 5.801], [6.244, 3.152, 6.398], [1.408, 8.662, 8.151], [2.59, 8.597, 5.91], [10.284, 9.016, 6.189], [8.441, 7.936, 7.688], [7.16, 4.013, 11.854], [9.828, 1.056, 10.585], [6.064, 0.06, 6.632], [7.864, 3.404, 6.211], [1.165, 8.214, 6.618], [2.559, 4.74, 5.464], [1.379, 4.453, 7.967], [7.36, 0.196, 9.938], [1.859, 0.567, 11.572], [1.242, 4.994, 6.416], [0.971, 6.608, 6.447], [2.528, 6.539, 9.501], [9.413, 2.515, 13.221], [8.952, 10.386, 9.907], [5.067, 9.436, 10.528], [6.922, 4.053, 10.244], [9.262, 3.897, 6.876], [3.867, 6.323, 8.704], [1.776, 8.696, 10.661], [5.434, 0.229, 8.132], [4.122, 8.143, 6.317], [9.948, 6.816, 12.018], [6.134, 4.733, 9.005], [9.126, 5.378, 7.518], [7.634, 10.082, 6.475], [3.843, 5.244, 7.511], [7.964, 8.336, 19.071], [5.557, 7.762, 23.719], [5.556, 10.485, 23.526], [0.302, 2.47, 20.232], [9.057, 7.761, 23.718], [7.309, 5.275, 25.481], [6.656, 4.618, 18.094], [3.975, 6.68, 21.76], [9.059, 10.485, 23.526], [0.306, 2.835, 25.531], [9.057, 3.982, 25.108], [8.998, 5.282, 21.394], [7.613, 2.355, 20.203], [3.806, 5.276, 25.481], [9.055, 2.511, 23.718], [3.678, 7.642, 20.013], [3.806, 8.084, 25.533], [7.306, 2.834, 25.536], [10.185, 0.037, 18.239], [1.727, 8.523, 20.779], [2.522, 7.674, 15.772], [9.058, 9.232, 25.109], [0.307, 8.084, 25.532], [0.308, 0.026, 25.483], [3.991, 9.46, 20.826], [1.262, 4.911, 18.246], [0.641, 1.355, 21.851], [6.384, 5.881, 15.697], [7.308, 6.371, 21.965], [5.534, 3.699, 16.621], [0.119, 6.459, 21.863], [0.306, 5.276, 25.481], [2.057, 3.982, 25.107], [0.391, 7.238, 20.064], [6.768, 9.349, 20.234], [8.846, 6.81, 20.033], [7.307, 0.024, 25.483], [7.163, 1.28, 21.865], [9.226, 1.338, 19.467], [9.058, 5.235, 23.523], [0.463, 2.874, 18.05], [2.058, 10.484, 23.526], [5.557, 5.236, 23.525], [5.557, 2.511, 23.72], [4.531, 3.801, 21.6], [5.557, 3.982, 25.108], [7.306, 6.647, 24.007], [8.756, 1.077, 13.64], [8.543, 8.63, 13.46], [0.098, 4.746, 19.862], [2.057, 2.51, 23.718], [2.203, 6.414, 19.264], [3.807, 2.835, 25.534], [3.806, 1.395, 24.009], [5.625, 5.584, 21.33], [7.307, 8.084, 25.535], [2.056, 5.236, 23.524], [2.057, 9.232, 25.108], [7.099, 4.453, 20.24], [3.682, 1.284, 21.682], [0.306, 6.646, 24.006], [5.558, 9.232, 25.109], [0.305, 1.396, 24.008], [2.056, 7.762, 23.716], [3.807, 0.026, 25.484], [6.883, 5.446, 12.529], [9.156, 3.246, 21.202], [2.07, 10.437, 21.309], [8.496, 9.533, 17.458], [7.306, 1.396, 24.009], [3.806, 6.647, 24.007], [5.626, 0.026, 21.369], [3.928, 2.278, 15.003], [4.079, 2.817, 20.241], [9.562, 3.291, 14.646], [9.197, 5.981, 16.75], [6.784, 8.661, 15.55], [10.471, 2.784, 16.2], [5.824, 8.567, 12.974], [2.322, 3.148, 19.959], [1.179, 9.826, 16.924], [2.844, 4.355, 17.043], [1.27, 0.595, 19.536], [9.506, 1.239, 16.499], [2.796, 9.149, 16.525], [7.982, 10.176, 15.1], [6.671, 6.922, 14.144], [5.51, 1.587, 19.987], [7.218, 2.806, 18.327], [3.751, 10.195, 15.278], [9.87, 8.994, 19.507], [8.406, 4.375, 16.866], [4.758, 3.96, 19.04], [3.938, 3.006, 16.674], [0.038, 6.662, 17.899], [3.594, 8.753, 18.05], [7.781, 6.614, 17.79], [5.408, 6.618, 19.568], [3.744, 5.402, 12.113], [3.745, 1.75, 17.836], [4.319, 5.568, 13.721], [2.083, 5.581, 12.237], [0.278, 4.765, 16.414]]}, "structure_after_r2SCAN": {"cell_angstrom": [10.5, 10.5, 31.0], "elements": "O Si Si O O O Si O O O O Si O Si Si O Si Si O O O Si Si O O O O O O O O O Si O O O Si Si O O O Si O O O O Si O Si O Si O O O O Si O O Si Si O O Si Si O O Si O Si O O O Hf O O Hf O O Hf O O O Hf Hf Hf O O Hf O O Hf O O Hf O O O Hf O O O O O O Hf Hf O O O O O O O O O O O Hf Hf O O O O O O Hf Hf O O Hf O O Hf Hf Hf O O O O Hf O Hf Hf Hf O Mo O Mo O Mo O O O O O O Mo Pa Pa O O O O O O Mo O O O O Mo O O O O", "tags": "1101111001111010111110111011011110010100000000110000011001111100100100001221221122211221221112221111111221112112122212211121221222112222211112211111111111111111111111111111111", "positions_angstrom": [[1.412, 2.474, 9.838], [1.514, 7.771, 9.451], [0.545, 3.571, 9.064], [0.541, 2.551, 12.422], [10.488, 4.592, 10.248], [6.452, 0.969, 14.826], [4.992, 2.347, 11.785], [4.433, 6.752, 5.478], [5.133, 9.379, 5.974], [9.299, 9.121, 10.813], [4.81, 5.424, 9.709], [9.926, 6.083, 10.578], [1.833, 2.652, 15.372], [8.955, 9.348, 7.114], [4.694, 8.678, 11.891], [5.259, 4.156, 5.534], [9.718, 8.489, 12.264], [4.916, 1.106, 14.373], [0.118, 7.044, 9.488], [5.201, 1.671, 10.327], [8.755, 3.636, 12.154], [8.358, 6.497, 8.368], [1.935, 9.555, 11.993], [3.971, 3.62, 11.696], [6.324, 2.977, 12.45], [4.256, 7.725, 7.915], [8.448, 6.306, 9.986], [0.606, 9.162, 12.835], [6.817, 6.023, 8.291], [4.642, 1.1, 12.777], [9.352, 7.043, 15.035], [4.345, 7.169, 11.385], [5.787, 0.277, 9.734], [9.848, 2.943, 8.09], [9.446, 10.3, 8.328], [3.35, 9.213, 12.655], [4.066, 5.213, 5.912], [0.804, 1.666, 11.109], [5.896, 3.523, 7.944], [5.955, 1.586, 6.018], [10.474, 4.151, 5.801], [6.244, 3.152, 6.398], [1.408, 8.662, 8.151], [2.59, 8.597, 5.91], [10.284, 9.016, 6.189], [8.441, 7.936, 7.688], [7.265, 4.154, 11.856], [9.871, 1.097, 10.594], [6.064, 0.06, 6.632], [7.864, 3.404, 6.211], [1.165, 8.214, 6.618], [2.559, 4.74, 5.464], [1.379, 4.453, 7.967], [7.403, 0.245, 9.93], [1.908, 0.592, 11.54], [1.242, 4.994, 6.416], [0.971, 6.608, 6.447], [2.522, 6.521, 9.488], [9.635, 2.775, 13.19], [8.99, 10.434, 9.9], [5.122, 9.547, 10.578], [6.964, 4.127, 10.25], [9.262, 3.897, 6.876], [3.867, 6.323, 8.704], [1.871, 8.709, 10.647], [5.434, 0.229, 8.132], [4.122, 8.143, 6.317], [9.959, 6.865, 12.014], [6.134, 4.733, 9.005], [9.126, 5.378, 7.518], [7.634, 10.082, 6.475], [3.843, 5.244, 7.511], [8.383, 8.788, 18.931], [6.065, 8.344, 23.513], [6.064, 11.068, 23.32], [0.784, 3.029, 20.047], [9.565, 8.344, 23.512], [7.817, 5.858, 25.274], [7.057, 5.028, 17.809], [4.471, 7.218, 21.576], [9.567, 11.067, 23.32], [0.814, 3.417, 25.324], [9.565, 4.565, 24.901], [9.503, 5.832, 21.211], [8.088, 2.919, 20.006], [4.314, 5.858, 25.274], [9.563, 3.093, 23.512], [4.156, 8.184, 19.864], [4.314, 8.666, 25.326], [7.814, 3.416, 25.33], [10.665, 0.564, 18.126], [2.195, 9.083, 20.549], [2.911, 7.922, 15.773], [9.566, 9.814, 24.903], [0.816, 8.666, 25.326], [0.816, 0.609, 25.277], [4.472, 10.006, 20.666], [1.808, 5.413, 18.024], [1.155, 1.93, 21.646], [6.655, 6.179, 15.82], [7.819, 6.928, 21.747], [6.014, 3.883, 16.356], [0.63, 6.997, 21.637], [0.814, 5.859, 25.274], [2.566, 4.564, 24.901], [0.896, 7.759, 19.842], [7.262, 9.875, 20.092], [9.36, 7.302, 19.815], [7.815, 0.607, 25.277], [7.635, 1.859, 21.653], [9.697, 1.888, 19.291], [9.567, 5.818, 23.317], [0.965, 3.335, 17.852], [2.566, 11.067, 23.32], [6.066, 5.818, 23.318], [6.066, 3.093, 23.514], [5.064, 4.346, 21.347], [6.066, 4.565, 24.901], [7.814, 7.229, 23.801], [9.024, 1.344, 13.688], [8.588, 8.823, 13.37], [0.618, 5.267, 19.619], [2.566, 3.092, 23.512], [2.705, 6.944, 19.039], [4.315, 3.417, 25.327], [4.315, 1.978, 23.802], [6.139, 6.143, 21.128], [7.816, 8.666, 25.328], [2.564, 5.818, 23.318], [2.565, 9.814, 24.902], [7.557, 4.995, 19.974], [4.164, 1.854, 21.472], [0.814, 7.228, 23.8], [6.066, 9.814, 24.903], [0.814, 1.978, 23.801], [2.565, 8.344, 23.51], [4.315, 0.608, 25.278], [7.043, 5.586, 12.562], [9.639, 3.816, 20.991], [2.574, 10.985, 21.141], [8.854, 9.994, 17.263], [7.814, 1.978, 23.803], [4.314, 7.229, 23.8], [6.116, 0.582, 21.184], [4.309, 2.571, 14.771], [4.566, 3.343, 20.022], [9.892, 3.667, 14.516], [9.653, 6.409, 16.624], [7.079, 8.908, 15.472], [10.909, 3.236, 16.05], [5.836, 8.52, 13.004], [2.804, 3.691, 19.739], [1.544, 10.15, 16.801], [3.342, 4.779, 16.787], [1.725, 1.109, 19.34], [9.977, 1.666, 16.369], [3.153, 9.459, 16.423], [8.286, 10.452, 15.143], [6.967, 7.12, 14.167], [5.973, 2.107, 19.76], [7.633, 3.229, 18.116], [4.04, 10.479, 15.152], [10.293, 9.49, 19.278], [8.939, 4.777, 16.789], [5.206, 4.454, 18.752], [4.363, 3.361, 16.429], [0.532, 7.153, 17.653], [4.067, 9.242, 17.906], [8.25, 7.076, 17.616], [5.913, 7.239, 19.399], [3.842, 5.496, 12.12], [4.138, 2.146, 17.62], [4.516, 5.705, 13.677], [2.189, 5.66, 12.342], [0.756, 5.21, 16.215]]}, "run_times": ["melt and quench of 2 cells with the learned potential PET-MAD, 64 runs (175 atoms): 2,319 to 5,600 s each on 4 vCPUs (AMD EPYC, Intel Xeon).", "r²SCAN relaxation, 127 runs (175 atoms): 278 to 2,631 s each on 16 vCPUs (AMD EPYC, Intel Xeon).", "HSE06 single point, 4 runs (175 atoms): 526 to 1,227 s each on 16 vCPUs (AMD EPYC, Intel Xeon)."]}